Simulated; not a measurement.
{"property": "binding energies and charge levels of a defect pair", "host": "monoclinic ZrO₂", "formula": "ZrO2", "space_group": "P2_1/c", "defect": "Al on a site of Zr next to Y on a site of Zr", "symbol": "Al_Zr–Y_Zr", "method": "The defects' values and the gaps are calculated by DFT, and not measured. The main ones are the hybrid HSE06's, with PBE0's and r²SCAN's beside them where those were obtained. The program is the DFT code, a plane-wave PAW code, at 420 eV, with one mean-value k-point in each supercell. In every functional the cell is held at r²SCAN's lattice, and the host's sites and the distances between them are r²SCAN's. At each charge r²SCAN relaxed many starts in the small cell (sites, bonds made or broken, spins and random moves), and the best of those in the main cell. HSE06 then relaxed the best few at the charges that might be stable, with further starts where a carrier might settle on one atom. PBE0, whose gap is wider, relaxed HSE06's lowest states again. Charged cells have Kumagai and Oba's correction (Phys. Rev. B 89, 195205), by our own code, with the static permittivity. Band edges are the perfect crystal's in the same functional, a hybrid's from a coarse mesh plus r²SCAN's change to a fine one, and they aren't shifted to the measured gap. As a check of the size, r²SCAN's lowest structures were relaxed again in the large cell. There is no spin–orbit coupling, dispersion term or vibrational energy. Each run's spin is collinear and fixed. Open shells with no net spin were tried only on dangling bonds in a covalent crystal, or where some moments had turned over by themselves. Holes on separate anions were mostly tried only with parallel spins, so their net spin is undecided.", "known_error": "Against 60 measured levels of pairs, most of them in Si and none a deep one in an oxide, this method's HSE06 missed by 0.09 eV on average and by at most 0.42, so close levels or spins may be in the wrong order, and 14 of the 60 came out metastable or at or beyond a band's edge. Against 18 measured binding energies HSE06 missed by 0.21 eV on average and by at most 0.74, nearly always binding too strongly. Other functionals' values weren't checked against measurements. Levels in wide-gap oxides and nitrides are probably less sure, since they move with the share of exact exchange. The large cell moved about 95% of r²SCAN's levels and bindings by 0.09 eV or less, though it tends to move a layered host's further. Searching 61 defects again, with three times the random moves, found a lower state in HSE06 for 5 of them, by 0.2 to 0.5 eV, and at 7 of 183 stable charges.", "definitions": "The two parts are nearest neighbours of their kinds of site, and an interstitial lies beside its partner or on an atom beside it. A binding energy is the separate parts' energy less the pair's, so it's positive where they attract. At a fixed charge the parts share it in the cheapest way that their counted states allow, which may leave a hole (h⁺) or an electron (e⁻) to the crystal. At a given Fermi level each has its own stable charge, and electrons come and go at that level. A neutral defect is the lowest of its neutral state and its charged ones with their carriers given to the crystal, at the band's edge or self-trapped. Each charge has the lowest sites, shape and spin that were found for it, so a level may join states on unlike sites. Levels are thermodynamic. Stable charges, structures and unlabelled values are HSE06's. A level at or just beyond an edge is of a localised state, and may lie inside the real gap, above all where HSE06's is too narrow. Another functional's values are for the same charges, from its own valence band, and may lie outside its own gap. They're left out where no such state was obtained in it, or its lowest isn't counted. A state isn't counted if a carrier has over 30% of its weight spread on the far half of the atoms, so shallow, hydrogen-like levels are missing, and such a donor or acceptor shows as charged across the gap. Nor is one in which the host breaks down at an extreme charge, by joining its anions with more holes than the parts bring or by further atoms leaving their sites, though most that have a milder charge's shape do count, as do most pairs with v_O at +2. Such states weren't searched in full. A state's energy is its cell's less the perfect cell's, with its electrons exchanged at the valence band's top and no reservoir for its atoms. Its nearest atoms are in Å from its middle. An atom's moment is the spin in its share of the cell, which can be a neighbour's dangling bond's. A small v is a vacancy.", "notes_with_values_in_HSE06_unless_they_name_another_method": ["Some of these results are doubtful; see the notes after them."], "band_gap_eV": {"HSE06": 5.21, "PBE0": 5.97, "r2SCAN": 4.16}, "binding_energies": {"at_fixed_charge": [{"reaction": "Al_Zr(+1) + Y_Zr(-1) → Al_Zr–Y_Zr(0)", "doubt": "Undecided, since in HSE06 it would move by -0.8 eV with the rearranged states that aren't counted.", "binding_eV": {"HSE06": 1.7, "PBE0": 1.7, "r2SCAN": 1.27, "r2SCAN_in_the_large_cell": 1.28}}, {"reaction": "Al_Zr(-1) + Y_Zr(-1) → Al_Zr–Y_Zr(-2)", "binding_eV": {"HSE06": 0.09, "PBE0": 0.09, "r2SCAN": 0.08, "r2SCAN_in_the_large_cell": 0.05}}], "by_fermi_level_in_HSE06": [{"fermi_level": "the host's own trapped hole's", "reaction": "Al_Zr(+1) + Y_Zr(+1) + 2 e⁻ → Al_Zr–Y_Zr(0)", "doubt": "Undecided, since in HSE06 it would move by -1.2 eV with the rearranged states that aren't counted.", "binding_eV": {"HSE06": 1.26}}, {"fermi_level": "mid-gap", "reaction": "Al_Zr(-1) + Y_Zr(-1) → Al_Zr–Y_Zr(-2)", "binding_eV": {"HSE06": 0.09}}, {"fermi_level": "the conduction band's bottom", "reaction": "Al_Zr(-1) + Y_Zr(-1) → Al_Zr–Y_Zr(-2)", "binding_eV": {"HSE06": 0.09}}], "between_neutral_defects_in_HSE06": {"binding_eV": {"HSE06": 1.76}, "with_their_carriers_in_the_crystal": []}, "further_apart_in_r2SCAN": {"charge": -2, "about": "Some pairings beyond nearest neighbours, on the nearest pair's kinds of site, each relaxed once at its spin, with no search. A negative energy means that it's bound more strongly.", "pairings": [{"sites_apart_Å": 4.56, "energy_above_the_nearest_pair_eV": {"r2SCAN": 0.21}}]}}, "stable_charges_in_HSE06": [0, -2], "charge_transition_levels": [{"transition": "(0/-2)", "above_valence_band_eV": {"HSE06": 1.53, "PBE0": 1.91, "r2SCAN": 0.72, "r2SCAN_in_the_large_cell": 0.74}, "below_conduction_band_in_HSE06_eV": 3.68}], "levels_of_metastable_charges_between": [{"transition": "(0/-1)", "above_valence_band_eV": {"HSE06": 1.82, "r2SCAN": 0.81}, "below_conduction_band_in_HSE06_eV": 3.39}, {"transition": "(-1/-2)", "above_valence_band_eV": {"HSE06": 1.24, "r2SCAN": 0.63}, "below_conduction_band_in_HSE06_eV": 3.97}], "parts_alone": {"Al_Zr": {"stable_charges_in_HSE06": [1, 0, -1], "charge_transition_levels": [{"transition": "(+1/0)", "above_valence_band_eV": {"HSE06": 0.54, "PBE0": 0.92, "r2SCAN": 0.0, "r2SCAN_in_the_large_cell": -0.01}, "below_conduction_band_in_HSE06_eV": 4.67}, {"transition": "(0/-1)", "above_valence_band_eV": {"HSE06": 0.91, "PBE0": 1.3, "r2SCAN": 0.26, "r2SCAN_in_the_large_cell": 0.25}, "below_conduction_band_in_HSE06_eV": 4.3}]}, "Y_Zr": {"stable_charges_in_HSE06": [1, 0, -1], "charge_transition_levels": [{"transition": "(+1/0)", "above_valence_band_eV": {"HSE06": 0.31, "PBE0": 0.68}, "below_conduction_band_in_HSE06_eV": 4.9}, {"transition": "(0/-1)", "above_valence_band_eV": {"HSE06": 0.48, "PBE0": 0.86}, "below_conduction_band_in_HSE06_eV": 4.73}]}}, "states": [{"method": "HSE06", "charge": 0, "stable_for_fermi_levels_eV": [0.0, 1.53], "net_spin_μB": 0, "structure": "One O lies between the sites, with 1 O at 1.45 Å, 1 Al at 1.90 Å and 2 Zr at 2.24 to 2.89 Å. One Al lies 0.48 Å from a 7-fold site of Zr, with 5 O at 1.80 to 2.00 Å. One Y lies on a 7-fold site of Zr, with 6 O at 2.15 to 2.32 Å. A 3-fold site of O is empty, 1.14 Å from the O, 2.44 Å from the Al and 2.12 Å from the Y.", "energy_eV": {"HSE06": 3989.914}, "of_which_Kumagai_Oba_correction_eV": 0, "nearest_atoms": ["O 0.94 0.11 0.47", "Al 1.04 1.61 -0.69", "Y -1.88 -1.40 -0.05", "O 2.17 0.04 1.24", "O -0.61 2.33 -0.72", "O 2.13 2.74 -1.67", "O 0.35 0.55 -2.14", "O 1.79 2.60 0.87", "O -0.56 -2.93 -0.80", "O -2.55 0.15 -1.48", "O -3.44 -2.58 1.02", "Zr 0.66 -1.06 2.35", "O -1.00 -2.07 1.90", "O -3.00 -2.49 -1.71", "O -2.97 0.21 1.23", "O 2.78 0.07 -1.48", "O -0.55 0.50 2.91", "O 1.75 -2.54 0.98", "Zr 3.32 -1.43 -0.09"], "next_state_found": {"method": "HSE06", "higher_by_eV": {"HSE06": 0.32}, "net_spin_μB": 0, "structure": "One O lies between the sites, with 1 O at 1.45 Å, 1 Al at 1.85 Å and 1 Zr at 2.19 Å. One Al lies 0.51 Å from a 7-fold site of Zr, with 5 O at 1.85 to 1.88 Å. One Y lies on a 7-fold site of Zr, with 6 O at 2.15 to 2.28 Å. A 3-fold site of O is empty, 1.22 Å from the O, 2.47 Å from the Al and 2.18 Å from the Y."}}, {"method": "HSE06", "charge": -1, "stable_for_fermi_levels_eV": null, "net_spin_μB": 1, "structure": "One Al lies 0.34 Å from a 7-fold site of Zr, with 6 O at 1.86 to 2.13 Å. One Y lies on a 7-fold site of Zr, with 7 O at 2.16 to 2.57 Å. Those two atoms are 3.99 Å apart. Its largest moments, in μB, are 0.57 on O and 0.41 on O.", "energy_eV": {"HSE06": 3991.732}, "of_which_Kumagai_Oba_correction_eV": 0.213}, {"method": "HSE06", "charge": -2, "stable_for_fermi_levels_eV": [1.53, 5.21], "net_spin_μB": 0, "structure": "One Al lies on a 7-fold site of Zr, with 6 O at 1.87 to 2.14 Å. One Y lies on a 7-fold site of Zr, with 7 O at 2.18 to 2.42 Å. Those two atoms are 3.77 Å apart.", "energy_eV": {"HSE06": 3992.974}, "of_which_Kumagai_Oba_correction_eV": 0.581, "nearest_atoms": ["Al 1.33 1.30 -0.29", "Y -1.33 -1.30 0.29", "O 0.54 -0.10 0.66", "O -0.22 2.33 -0.45", "O 0.67 0.56 -1.97", "O 2.13 2.47 1.20", "O 2.93 0.17 -0.99", "O 2.50 2.75 -1.35", "O -0.21 -3.00 -0.47", "O -0.60 -2.10 2.25", "O -2.20 0.17 -1.17", "O -2.62 0.22 1.56", "O -3.05 -2.55 1.35", "O -2.61 -2.49 -1.39", "O 2.86 -0.07 1.78"], "next_state_found": {"method": "HSE06", "higher_by_eV": {"HSE06": 0.1}, "net_spin_μB": 0, "structure": "One Al lies on a 7-fold site of Zr, with 6 O at 1.87 to 2.19 Å. One Y lies on a 7-fold site of Zr, with 7 O at 2.16 to 2.51 Å. Those two atoms are 4.05 Å apart."}}], "search": {"charges_tried": [-4, -3, -2, -1, 0, 1, 2], "r2SCAN_relaxations_in_the_small_cell": 513, "r2SCAN_relaxations_in_the_main_cell": 53, "HSE06_relaxations": 35}, "host_crystal": {"lattice": "relaxed in r²SCAN", "primitive_cell_Å": ["5.1540 0.0000 -0.0098", "0.0000 5.2256 0.0000", "-0.8618 0.0000 5.2606"], "atoms_Å": ["Zr 0.9036 0.2201 1.5249", "Zr 3.3885 5.0055 3.7259", "Zr 3.8195 2.8328 1.0956", "Zr 0.4727 2.3927 4.1552", "O -0.1904 3.8812 2.7459", "O 4.4826 1.3444 2.5049", "O 4.0516 1.2684 5.1352", "O 0.2405 3.9572 0.1156", "O 1.6574 0.8734 3.4432", "O 2.6348 4.3522 1.8076", "O 2.2039 3.4861 4.4379", "O 2.0883 1.7394 0.8129"], "static_permittivity_in_r2SCAN_xx_yy_zz": [22.5, 21.0, 16.8], "supercells": {"small": {"atoms": 72, "nearest_image_Å": 9.6}, "main": {"atoms": 144, "nearest_image_Å": 12.5, "matrix": [[-1, -2, -1], [1, -2, 1], [-2, 1, 1]], "k_point": [0.23, -0.23, 0.208]}, "large": {"atoms": 288, "nearest_image_Å": 16}}}, "notes_on_the_results": {"notes_with_values_in_HSE06_unless_they_name_another_method": ["Al_Zr–Y_Zr(0) has more of the host's atoms off their sites than at -2, so its further carriers may be held by the rearranged host as much as by the defect.", "Al_Zr–Y_Zr(+1) has a state in which atoms of the host have joined or left their sites to take the further holes, which isn't counted. It would lie under the less positive charges for a Fermi level below 0.73 eV.", "Al_Zr–Y_Zr(+2) has a state in which atoms of the host have joined or left their sites to take the further holes, which isn't counted. It would lie under the less positive charges for a Fermi level below 0.90 eV.", "Al_Zr(+1) has a state in which atoms of the host have joined or left their sites to take the further holes, which isn't counted. It would lie under the less positive charges for a Fermi level below 1.12 eV. The state that is given lies 0.79 eV above it.", "Al_Zr(+2) has a state in which atoms of the host have joined or left their sites to take the further holes, which isn't counted. It would lie under the less positive charges for a Fermi level below 1.07 eV.", "Y_Zr(+1) has a state in which atoms of the host have joined or left their sites to take the further holes, which isn't counted. It would lie under the less positive charges for a Fermi level below 0.91 eV. The state that is given lies 1.03 eV above it.", "Y_Zr(+2) has a state in which atoms of the host have joined or left their sites to take the further holes, which isn't counted. It would lie under the less positive charges for a Fermi level below 0.67 eV.", "In HSE06 the host traps a hole by itself, 0.17 eV from the band's edge, so a further one that a defect holds no more than 0.05 eV deeper isn't counted."]}, "run_times": ["search of many r²SCAN relaxations, four at a time, in the small cell, 9 runs (72 atoms): 729 to 2,198 s each on 16 vCPUs (AMD EPYC).", "r²SCAN relaxation, in the main cell, 55 runs: 39 to 404 s each on 8 vCPUs (AMD EPYC, Intel Xeon).", "HSE06 band edges, in the primitive cell (12 atoms): 15 s on 32 vCPUs (AMD EPYC).", "r²SCAN band edges, in the primitive cell, 2 runs (12 atoms): 4 to 33 s each on 32 vCPUs (AMD EPYC).", "HSE06 relaxation, in the main cell, 36 runs: 6 to 27 s each on one H100.", "r²SCAN relaxation, in the large cell, 3 runs: 4 to 7 s each on one H100.", "PBE0 relaxation, in the main cell, 3 runs: 5 to 7 s each on one H100.", "PBE0 band edges, in the primitive cell (12 atoms): 13 s on 32 vCPUs (AMD EPYC)."]}